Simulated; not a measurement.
{"reaction": "ScCl2(NH2) → ScCl2 + NH2", "what": "Loss of NH2 from amidodichloroscandium as a radical, in the gas", "ligands": {"NH2": "amido"}, "about": "Each species is calculated as one uncharged molecule in vacuum, in its lowest form found, whatever its form in a real solid, liquid or vapour. Molecules are chosen to fill series, and some have never been made.", "series": ["Loss of NH2 from MCl2(NH2) as a radical, in the gas", "Loss of X from ScCl2X as a radical, in the gas", "Loss of NH2 from Sc(NH2)Z2 as a radical, in the gas"], "method": {"program": "The DFT code, in Gaussian basis sets, with all electrons and scalar relativity (X2C).", "structures": "Shapes, conformers and spins were searched with the learned potential OrbMol-v2. The lowest few of each spin were then relaxed in PBE0-D3(BJ), which also gave the harmonic vibrations. That used x2c-TZVPPall on C and H, and the energies' basis on other atoms.", "energies": "Single points on those structures, each with a search for lower electronic states, in x2c-TZVPPall (quadruple zeta from K on) with added diffuse functions, and with no counterpoise correction. Open shells are unrestricted, and so is a singlet where that lowers it. Each species has the spin that is lowest in ωB97M-V, which is the main method. ωB97M(2) is a double hybrid. Its second-order term can fail badly for a partly filled d shell, above all in the first row.", "CCSD(T)": "On restricted Hartree–Fock orbitals, in x2c-TZVPPall, plus MP2's change on going to x2c-QZVPPall with added diffuse functions. Hf to Hg instead have cc-pwCVTZ-PP and cc-pwCVQZ-PP, with core potentials. The valence is correlated, with any shells just under it, and the rest is frozen. It isn't extrapolated to a complete basis.", "thermal_terms": "An ideal gas at 1 bar, of rigid rotors with PBE0-D3(BJ)'s unscaled harmonic vibrations. The entropy of modes under about 100 cm⁻¹ is damped by Grimme's formula. Only one conformer counts, so entropies and free energies of floppy molecules are rough. All the methods share these terms, and the spin–orbit shift.", "charges_and_bond_orders": "Intrinsic charges and spin populations come from the DFT code's own form of intrinsic atomic orbitals, and bond orders are Wiberg–Mayer indices in similar orbitals.", "spin_orbit_coupling": "Only degenerate radicals' first-order lowering is counted, from their PBE0 orbitals, or for a free atom from the DFT code's built-in PBE atom."}, "check_against_measurements": "This reaction counts as unchecked, as the check had too few cases like it. On 30 measured transition metals' bond enthalpies (nearly all to F, Cl or methyl, and none of them to Zr or Hf), ωB97M-V is off by a mean of 18 kJ/mol (4.8%), and passes the marks that were set beforehand.", "check_of_the_search": "Of 139 random reactions that were searched again, with 2.5 times the effort and other random starts, 0 of 263 species and 2 of 32 saddles came out over 4 kJ/mol lower. The largest fall in a barrier was 41 kJ/mol (13%). The reaction enthalpies moved by a mean of 0.1 kJ/mol (0.04%). That leaves out 1 whose repeat hadn't ended.", "products_less_reactants": {"enthalpy_at_298_K_kJ_per_mol": {"ωB97M-V": 419.2, "PBE0-D3(BJ)": 413.9, "r²SCAN-D4": 414.0, "ωB97M(2)": 426.1, "CCSD(T)": 431.2}, "agreement": "The 5 values agree on its sign. They span 17 kJ/mol, or 4% of ωB97M-V's.", "its_parts_kJ_per_mol": {"ωB97M-V electronic energy": 430.7, "spin–orbit shift": 0.0, "PBE0-D3(BJ) zero-point energy": -15.1, "heating to 298 K": 3.7}, "PBE0-D3(BJ)_entropy_at_298_K_J_per_mol_K": 153, "ωB97M-V_Gibbs_energy_at_1_bar_kJ_per_mol": {"298 K": 374, "500 K": 342, "700 K": 312}, "D3(BJ)_dispersion's_part_of_PBE0's_value_kJ_per_mol": 5.3}, "the_broken_bond_in_PBE0-D3(BJ)": {"ligand": "NH2", "distances_Å": {"Sc–N": 1.941}, "bond_order": 1.1, "relaxed_force_constant_N_per_m": 314, "ligand's_intrinsic_charge_e": -0.36, "ligand's_Bader_charge_e": -0.58, "electronic_energy_to_part_the_unrelaxed_fragments_kJ_per_mol": 428, "their_relaxation_afterwards_kJ_per_mol": {"the rest": -1, "the ligand": -2}}, "ceilings_on_the_rate": {"method": "A rough ceiling, as no path was searched: the equilibrium constant, times the rate at which the two products would rejoin if every collision of hard spheres 5 Å across did so, and at most kT/h. A barrier to rejoining, a change of spin or the need to line up makes the real rate lower, perhaps by powers of ten. It's the forward rate alone, in the high-pressure limit, so a small molecule at a reactor's pressure can be far slower, and a surface far faster. The rates aren't checked against measurements, and an error of 10 kJ/mol changes one 8-fold at 300 °C. The methods share their entropies, whose error can be tenfold too, and isn't in the spread.", "200 °C": {"log10_of_the_rate_per_s": {"ωB97M-V": -28.2, "PBE0-D3(BJ)": -27.7, "r²SCAN-D4": -27.7, "ωB97M(2)": -29.0, "CCSD(T)": -29.6}, "spread_across_methods_in_powers_of_ten": 1.9, "in_ωB97M-V": {"set_by": "the products' parting", "ΔH_kJ_per_mol": 418, "log10_of_the_prefactor_of_exp(−ΔH/RT)_per_s": 17.9}}, "300 °C": {"log10_of_the_rate_per_s": {"ωB97M-V": -20.2, "PBE0-D3(BJ)": -19.7, "r²SCAN-D4": -19.7, "ωB97M(2)": -20.8, "CCSD(T)": -21.3}, "spread_across_methods_in_powers_of_ten": 1.6, "in_ωB97M-V": {"set_by": "the products' parting", "ΔH_kJ_per_mol": 417, "log10_of_the_prefactor_of_exp(−ΔH/RT)_per_s": 17.8}}, "400 °C": {"log10_of_the_rate_per_s": {"ωB97M-V": -14.6, "PBE0-D3(BJ)": -14.2, "r²SCAN-D4": -14.2, "ωB97M(2)": -15.1, "CCSD(T)": -15.5}, "spread_across_methods_in_powers_of_ten": 1.3, "in_ωB97M-V": {"set_by": "the products' parting", "ΔH_kJ_per_mol": 415, "log10_of_the_prefactor_of_exp(−ΔH/RT)_per_s": 17.6}}}, "species": [{"species": "ScCl2(NH2)", "name": "amidodichloroscandium", "formula": "H2Cl2NSc", "spin": "singlet", "starts_relaxed": {"by the learned potential": 24, "by DFT, until clearly higher": 3}, "in_PBE0-D3(BJ)": {"bonds_to_the_centre": [{"ligand": "Cl", "count": 2, "distances_Å": {"Sc–Cl": 2.3}, "bond_order": 0.86, "relaxed_force_constant_N_per_m": 200, "ligand's_intrinsic_charge_e": -0.49}, {"ligand": "NH2", "count": 1, "distances_Å": {"Sc–N": 1.941}, "bond_order": 1.1, "relaxed_force_constant_N_per_m": 314, "ligand's_intrinsic_charge_e": -0.36}], "angles_degrees": {"Cl–Sc–Cl": [127], "Cl–Sc–N": [116, 117]}, "centre's_charge_e": {"intrinsic": 1.35, "Bader": 2.01}, "dipole_moment_D": 2.72, "highest_filled_level_eV": -8.08, "orbital_gap_eV": 5.68, "zero_point_energy_kJ_per_mol": 70.8, "entropy_at_298_K_J_per_mol_K": 342, "strongest_harmonic_infrared_bands_[cm⁻¹,km/mol]": [[505, 204], [535, 175], [686, 172], [1531, 53], [3547, 47]], "atoms_Å": "Sc 0.000 0.000 0.000; Cl 0.390 -2.169 -0.658; Cl 1.399 1.805 -0.272; N -1.696 0.342 0.880; H -2.016 1.238 1.226; H -2.414 -0.344 1.074"}}, {"species": "ScCl2", "name": "scandium dichloride", "formula": "Cl2Sc", "spin": "doublet", "⟨S²⟩_in_ωB97M-V": 0.751, "starts_relaxed": {"by the learned potential": 8, "by DFT, until clearly higher": 3}, "in_PBE0-D3(BJ)": {"bonds_to_the_centre": [{"ligand": "Cl", "count": 2, "distances_Å": {"Sc–Cl": 2.284}, "bond_order": 0.89, "relaxed_force_constant_N_per_m": 189, "ligand's_intrinsic_charge_e": -0.49}], "angles_degrees": {"Cl–Sc–Cl": [135]}, "centre's_charge_e": {"intrinsic": 0.98, "Bader": 1.46}, "centre's_intrinsic_spin_population": 1.03, "dipole_moment_D": 3.52, "highest_filled_level_eV": -5.46, "orbital_gap_eV": 2.85, "zero_point_energy_kJ_per_mol": 5.2, "entropy_at_298_K_J_per_mol_K": 300, "strongest_harmonic_infrared_bands_[cm⁻¹,km/mol]": [[350, 75], [462, 177]], "atoms_Å": "Sc 0.000 0.000 0.000; Cl 2.242 -0.283 -0.335; Cl -1.872 -0.150 -1.300"}}, {"species": "NH2", "name": "aminyl radical", "formula": "H2N", "smiles": "[NH2]", "spin": "doublet", "⟨S²⟩_in_ωB97M-V": 0.753}], "run_times": ["search over shapes, conformers and spins, with the learned potential OrbMol-v2, 3 runs (3 to 6 atoms): 13 to 27 s each on 4 vCPUs (AMD EPYC).", "PBE0-D3(BJ) relaxations and vibrations, in the DFT code, 3 runs (3 to 6 atoms): 11 to 293 s each on 4 vCPUs (AMD EPYC).", "single points in four functionals, with PBE0's charges and bond orders, in the DFT code, 3 runs (3 to 6 atoms): 13 to 111 s each on 4 vCPUs (AMD EPYC).", "CCSD(T) in a triple-zeta basis, and MP2 in a quadruple-zeta one, in the DFT code (6 atoms): 34 s on 8 vCPUs (AMD EPYC).", "CCSD(T) in a triple-zeta basis, and MP2 in a quadruple-zeta one, in the DFT code, 2 runs (3 atoms): 6 to 61 s each on 4 vCPUs (AMD EPYC).", "PBE0-D3(BJ) single points of the two unrelaxed fragments, in the DFT code (3 atoms): 13 s on 4 vCPUs (AMD EPYC)."]}